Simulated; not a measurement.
{"material": "amorphous Nb₀.₇B₀.₃O₂.₂ on Si", "family": "amorphous insulators on silicon, germanium and other cubic channels", "design": {"channel": "Si", "host": "Nb", "guest": "B", "share": 0.3, "nitrogen": 0}, "what": "one cell of amorphous Nb₀.₇B₀.₃O₂.₂", "formula": "Nb24B10O75", "method": "Quenched from the melt with the learned potential PET-MAD, which also gave the vibrations, and relaxed with its cell in r²SCAN (our DFT code). The gap with vibrations is from one snapshot, so its difference from the gap at rest is noisy. A gap is at Γ. It passes over one filled level for every 20 anions, and up to as many empty ones that are spread over fewer than ten atoms. Our DFT code is version 0.2.0, and VASP is version 6.6.1, in our patched build r10. PET-MAD gives forces in two ways, as the gradient of its energy and by a quicker direct prediction, which needn't agree with it. This cell was quenched with the gradient, and the glasses in the method's own check against measurements with the direct forces. The optical permittivity is from r²SCAN in VASP.", "check_against_measurements": {"summary": "This method failed its check, against internal photoemission from one group on 12 channels and photoemission from seven groups on silicon. Between channels, a change in the insulator's conduction edge over the channel's valence edge was 0.68 eV off (root mean square), where 0.5 was allowed and predicting no change gives 0.70. A change of insulator was 0.69 eV off for electrons, against 0.64, and 0.87 for holes, against 0.92. Without silica, both were about twice as far off as predicting no change. Against internal photoemission, the conduction edges of insulators other than silica lay 0.5 eV too low on silicon, on average, and 0.5 eV too high on germanium. Barriers for holes were 0.7 eV too high on average, and Al₂O₃'s and HfO₂'s on silicon 0.9 to 2.3 eV too high. Nine of the alloy channels weren't compared, SiGe among them. The channel's gap, which the barrier for electrons subtracts, is unchecked, as are the density, the permittivity and the bonds.", "properties": {}}, "caveats": ["By our own rule, a cell is partly crystallised if its cations' strongest Bragg peak is over half a perfect crystal's. Glassy ones have 0.15 to 0.4 of it, and some lie between.", "The hybrid's gaps of these glasses can miss those of real films by about 2 eV either way. Silica's is 9.9 eV against a measured 8.9 (Afanas'ev and Stesmans, 2000)."], "quench_ps": 13.8, "partly_crystallised": false, "density_g_cm3": 3.267, "optical_permittivity_zz": 3.435, "gap_ev": {"r2scan": 3.497, "hse06": 4.519, "dielectric_dependent_pbe0": 5.66, "dielectric_dependent_pbe0_with_vibrations": 5.309}, "cations": {"B": {"anions_around": 3.0, "median_bond_angstrom": 1.368}, "Nb": {"anions_around": 5.25, "median_bond_angstrom": 1.93}}, "largest_force_left_ev_angstrom": 0.064, "structure_from_learned_potential": {"lattice_angstrom": [[12.179, 0.0, 0.0], [0.0, 12.179, 0.0], [0.0, 0.0, 12.179]], "sites_fractional": [["B", 0.8159, 0.5307, 0.8333], ["O", 0.8857, 0.2711, 0.5561], ["O", 0.0125, 0.82, 0.0914], ["B", 0.2295, 0.1316, 0.3567], ["O", 0.9422, 0.0878, 0.4458], ["O", 0.0357, 0.5363, 0.6377], ["O", 0.241, 0.2004, 0.449], ["O", 0.834, 0.9863, 0.0003], ["O", 0.732, 0.8266, 0.6046], ["O", 0.1633, 0.9754, 0.8923], ["O", 0.8442, 0.2597, 0.3332], ["O", 0.4464, 0.4084, 0.173], ["O", 0.3011, 0.3098, 0.592], ["O", 0.0442, 0.5455, 0.8323], ["O", 0.2015, 0.9073, 0.1863], ["B", 0.5422, 0.3503, 0.1702], ["O", 0.3388, 0.0899, 0.6198], ["O", 0.7378, 0.0693, 0.3552], ["B", 0.7614, 0.5585, 0.5291], ["Nb", 0.1892, 0.1496, 0.6219], ["O", 0.6173, 0.3646, 0.2518], ["B", 0.5934, 0.1695, 0.1064], ["Nb", 0.0426, 0.9197, 0.7954], ["O", 0.604, 0.9125, 0.4212], ["O", 0.2557, 0.7653, 0.521], ["O", 0.4606, 0.2431, 0.7311], ["O", 0.6822, 0.5624, 0.6092], ["O", 0.5927, 0.1209, 0.2052], ["Nb", 0.865, 0.8867, 0.1025], ["Nb", 0.3513, 0.4519, 0.2887], ["O", 0.6091, 0.7189, 0.9352], ["O", 0.5569, 0.274, 0.0895], ["O", 0.156, 0.8261, 0.7221], ["Nb", 0.7454, 0.3728, 0.3384], ["Nb", 0.5685, 0.5514, 0.7136], ["O", 0.3852, 0.042, 0.8323], ["Nb", 0.5587, 0.8212, 0.8289], ["O", 0.0316, 0.7227, 0.5281], ["O", 0.4929, 0.9313, 0.225], ["O", 0.1916, 0.1824, 0.766], ["Nb", 0.3935, 0.377, 0.7269], ["B", 0.3049, 0.2912, 0.4827], ["O", 0.1834, 0.6998, 0.2448], ["O", 0.6161, 0.1079, 0.7867], ["B", 0.9903, 0.3075, 0.5391], ["Nb", 0.3433, 0.9604, 0.2294], ["Nb", 0.1611, 0.2809, 0.8965], ["Nb", 0.0349, 0.5338, 0.991], ["O", 0.1716, 0.5803, 0.4386], ["Nb", 0.7958, 0.1728, 0.4703], ["O", 0.5026, 0.4499, 0.8164], ["O", 0.5441, 0.0816, 0.5651], ["Nb", 0.0107, 0.9977, 0.3527], ["Nb", 0.4673, 0.0863, 0.7022], ["Nb", 0.1317, 0.8391, 0.5712], ["O", 0.4334, 0.8557, 0.8959], ["Nb", 0.2696, 0.7025, 0.3719], ["O", 0.9666, 0.8324, 0.8758], ["O", 0.6789, 0.9153, 0.8636], ["O", 0.6579, 0.5514, 0.0942], ["O", 0.1354, 0.0086, 0.6059], ["O", 0.8047, 0.7441, 0.0647], ["O", 0.1389, 0.636, 0.0244], ["O", 0.6817, 0.2716, 0.4581], ["O", 0.8751, 0.51, 0.7423], ["O", 0.3249, 0.0905, 0.3131], ["O", 0.2721, 0.3807, 0.8173], ["O", 0.3361, 0.8353, 0.331], ["O", 0.8482, 0.6315, 0.5262], ["O", 0.0094, 0.3998, 0.4766], ["O", 0.5264, 0.694, 0.733], ["Nb", 0.6385, 0.9564, 0.5633], ["O", 0.7045, 0.5501, 0.8337], ["O", 0.8611, 0.5466, 0.9379], ["O", 0.9718, 0.0607, 0.794], ["O", 0.455, 0.4898, 0.6255], ["O", 0.8851, 0.8695, 0.4223], ["O", 0.1069, 0.4024, 0.9923], ["O", 0.0738, 0.2489, 0.5841], ["O", 0.38, 0.5998, 0.3421], ["O", 0.3603, 0.3511, 0.4079], ["O", 0.2235, 0.446, 0.2331], ["O", 0.8321, 0.464, 0.2446], ["O", 0.7291, 0.9024, 0.1924], ["O", 0.2612, 0.8146, 0.0029], ["O", 0.937, 0.9712, 0.2198], ["O", 0.7519, 0.4825, 0.4498], ["B", 0.9385, 0.1547, 0.8445], ["Nb", 0.8744, 0.7967, 0.548], ["O", 0.9688, 0.5417, 0.1344], ["O", 0.1299, 0.1014, 0.3218], ["O", 0.5379, 0.9208, 0.6924], ["O", 0.2273, 0.2, 0.9897], ["Nb", 0.7216, 0.6302, 0.9974], ["O", 0.6327, 0.1127, 0.0167], ["Nb", 0.7107, 0.0674, 0.8942], ["Nb", 0.308, 0.9573, 0.939], ["Nb", 0.1555, 0.7762, 0.1072], ["B", 0.9885, 0.5309, 0.7367], ["O", 0.9651, 0.8792, 0.6444], ["O", 0.1066, 0.898, 0.4185], ["O", 0.8274, 0.1663, 0.8646], ["O", 0.9703, 0.5704, 0.3304], ["B", 0.9246, 0.5263, 0.2368], ["O", 0.3498, 0.0125, 0.0744], ["O", 0.0092, 0.2343, 0.8765], ["Nb", 0.0282, 0.5566, 0.4776], ["Nb", 0.6388, 0.9854, 0.2782], ["O", 0.7565, 0.0532, 0.5735]]}, "structure_after_r2scan": {"lattice_angstrom": [[12.392, -0.433, -0.111], [-0.433, 12.204, 0.05], [-0.111, 0.05, 11.908]], "sites_fractional": [["B", 0.8128, 0.5468, 0.8214], ["O", 0.9066, 0.2686, 0.5841], ["O", 0.9894, 0.8322, 0.1061], ["B", 0.2186, 0.145, 0.3486], ["O", 0.9351, 0.0813, 0.4623], ["O", 0.032, 0.5511, 0.6315], ["O", 0.2464, 0.2048, 0.446], ["O", 0.8251, 0.9765, 0.9918], ["O", 0.7407, 0.8287, 0.5705], ["O", 0.1796, 0.9724, 0.8633], ["O", 0.8305, 0.2376, 0.3601], ["O", 0.4548, 0.404, 0.1734], ["O", 0.3087, 0.3089, 0.5963], ["O", 0.0334, 0.512, 0.8264], ["O", 0.1872, 0.9201, 0.1784], ["B", 0.5461, 0.3492, 0.1945], ["O", 0.3474, 0.0965, 0.6216], ["O", 0.7166, 0.0434, 0.4187], ["B", 0.7685, 0.5526, 0.5263], ["Nb", 0.2025, 0.1519, 0.6304], ["O", 0.5969, 0.3605, 0.2971], ["B", 0.6304, 0.1855, 0.1304], ["Nb", 0.0467, 0.9172, 0.7767], ["O", 0.5779, 0.8939, 0.4181], ["O", 0.2598, 0.7813, 0.4981], ["O", 0.4671, 0.2456, 0.7353], ["O", 0.679, 0.572, 0.5867], ["O", 0.6477, 0.1396, 0.2326], ["Nb", 0.8471, 0.8945, 0.1122], ["Nb", 0.3608, 0.4574, 0.2814], ["O", 0.6046, 0.7164, 0.9254], ["O", 0.5787, 0.2795, 0.1145], ["O", 0.1513, 0.8173, 0.704], ["Nb", 0.7354, 0.3454, 0.3694], ["Nb", 0.5727, 0.561, 0.6991], ["O", 0.4086, 0.0152, 0.8221], ["Nb", 0.5433, 0.8212, 0.8288], ["O", 0.0356, 0.7271, 0.4978], ["O", 0.4884, 0.9813, 0.2285], ["O", 0.2046, 0.1856, 0.7764], ["Nb", 0.403, 0.3766, 0.7331], ["B", 0.3095, 0.2972, 0.4832], ["O", 0.1683, 0.7064, 0.2381], ["O", 0.6195, 0.1231, 0.7949], ["B", 0.0088, 0.3055, 0.551], ["Nb", 0.3308, 0.9736, 0.2145], ["Nb", 0.1697, 0.2868, 0.9082], ["Nb", 0.0174, 0.5148, 0.9897], ["O", 0.1724, 0.5853, 0.4295], ["Nb", 0.8055, 0.1637, 0.515], ["O", 0.5162, 0.4594, 0.8136], ["O", 0.5494, 0.0755, 0.5613], ["Nb", 0.0005, 0.0139, 0.3512], ["Nb", 0.4808, 0.0914, 0.6975], ["Nb", 0.1368, 0.8435, 0.5518], ["O", 0.4058, 0.814, 0.881], ["Nb", 0.2702, 0.7049, 0.3566], ["O", 0.9811, 0.8269, 0.8681], ["O", 0.6363, 0.9319, 0.8967], ["O", 0.654, 0.5431, 0.0831], ["O", 0.1431, 0.0082, 0.6116], ["O", 0.7909, 0.7457, 0.0746], ["O", 0.0894, 0.6431, 0.0258], ["O", 0.691, 0.2554, 0.5047], ["O", 0.8678, 0.5274, 0.7277], ["O", 0.302, 0.1002, 0.2955], ["O", 0.2876, 0.383, 0.8278], ["O", 0.3367, 0.8388, 0.2986], ["O", 0.8509, 0.6321, 0.5082], ["O", 0.0239, 0.3977, 0.4843], ["O", 0.5323, 0.6999, 0.7155], ["Nb", 0.6451, 0.9524, 0.5531], ["O", 0.7062, 0.5694, 0.8174], ["O", 0.8554, 0.5561, 0.9299], ["O", 0.9823, 0.0543, 0.793], ["O", 0.4556, 0.4882, 0.6195], ["O", 0.8923, 0.8666, 0.3906], ["O", 0.1144, 0.4078, 0.9978], ["O", 0.0905, 0.2456, 0.5871], ["O", 0.3793, 0.6107, 0.327], ["O", 0.3628, 0.3656, 0.4107], ["O", 0.2347, 0.4426, 0.2231], ["O", 0.8129, 0.4335, 0.2582], ["O", 0.7145, 0.9083, 0.2019], ["O", 0.2332, 0.8102, 0.9993], ["O", 0.9229, 0.0011, 0.2141], ["O", 0.7778, 0.4548, 0.4779], ["B", 0.9499, 0.1457, 0.844], ["Nb", 0.8778, 0.7946, 0.5213], ["O", 0.9465, 0.4908, 0.1295], ["O", 0.1145, 0.1271, 0.3178], ["O", 0.5559, 0.9154, 0.6889], ["O", 0.228, 0.2125, 0.0109], ["Nb", 0.7159, 0.6328, 0.9905], ["O", 0.6664, 0.1367, 0.0353], ["Nb", 0.7108, 0.0764, 0.9031], ["Nb", 0.3107, 0.9343, 0.9188], ["Nb", 0.127, 0.7844, 0.1055], ["B", 0.981, 0.5298, 0.7285], ["O", 0.9669, 0.8746, 0.6258], ["O", 0.1043, 0.9237, 0.4103], ["O", 0.8404, 0.1548, 0.8582], ["O", 0.9656, 0.5469, 0.3208], ["B", 0.9079, 0.4903, 0.2363], ["O", 0.3515, 0.9998, 0.0558], ["O", 0.0216, 0.227, 0.8811], ["Nb", 0.0298, 0.555, 0.4682], ["Nb", 0.6291, 0.987, 0.2914], ["O", 0.7603, 0.0509, 0.6208]]}, "run_times": ["r²SCAN and HSE06 on the channel's crystal in our DFT code (8 atoms): 26 s on 16 vCPUs (Intel Xeon).", "melt and quench of the insulator on the channel with PET-MAD, 10 runs (219 atoms): 747 to 1,270 s each on 16 vCPUs (AMD EPYC, Intel Xeon).", "r²SCAN relaxation of the stack in our DFT code, 10 runs (219 atoms): 192 to 514 s each on 16 vCPUs (Intel Xeon).", "melt, quench and vibrations of the glass with PET-MAD, on its energy's gradient, 6 runs (109 atoms): 3,939 to 4,280 s each on 4 vCPUs (AMD EPYC).", "r²SCAN relaxation of the glass in our DFT code, 6 runs (109 atoms): 266 to 887 s each on 16 vCPUs (AMD EPYC, Intel Xeon).", "levels of the glass in our DFT code, once with HSE06 and twice with dielectric-dependent PBE0, 6 runs (109 atoms): 284 to 439 s each on 16 vCPUs (AMD EPYC)."]}